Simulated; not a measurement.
{"material": "amorphous SiO₂/largely crystalline HfO₂ with an oxide layer of 75% V and 25% Be", "family": "dipole layers between amorphous silica and largely crystalline hafnia", "design": {"dopant": "Be", "codopant": "V", "share": 75}, "added_cations_1e14_per_cm2": {"Be": 1.81, "V": 5.44}, "method": "Learned potentials made this structure. NEP89 quenched the two films, and PET-MAD relaxed them, and then, with every mass set to 25 u, melted the middle of the stack at 5000 K, held it at 3200 K for 4.5 ps, cooled it to 1400 K in 9 ps and then to 100 K, and relaxed it. r²SCAN at 500 eV (PAW, Γ point, dipole correction) then relaxed it for up to 12 steps, towards 0.12 eV/Å. Atoms tagged 0 stayed where the potentials put them, and those tagged 2 moved as one body. The undoped stacks' and crystalline oxides' values were calculated beforehand in the DFT code, with the same PAW files. A threshold shift is the vacuum step of a blank, which is the same stack with a layer of HfO₂, less this stack's.", "check_against_measurements": "This method missed its check: for six elements, differences between mean shifts were 0.32 V off, where 0.25 was allowed and predicting no change gives 0.44. That supports a large change's direction, and not its size. The other quantities are unchecked. No measured shift was compared for Be. No measured shift was compared for V.", "limits": "There is no silicon channel, gate metal or fixed charge, and the layer was put at the interface by hand. The potentials have no explicit long-range electrostatics. PET-MAD's energies favour large dipoles more than r²SCAN's do, so it probably exaggerates differences between layers. The slab's free faces can set its gap. The melt's height is fixed by an assumed volume for each oxide, which the added thickness mostly repeats.", "note": "This is one small glass. Its step scatters from glass to glass by 0.6 to 1.2 V, depending on the layer, so only the mean of many is a prediction. A state's shares are as the DFT code divides it among the atoms, and another division would give other shares.", "zero_of_the_shifts": "The blank only adds HfO₂ to HfO₂, which should shift nothing, yet its vacuum step lies 0.26 ± 0.05 V from that of the stack with no layer, for an unknown cause. So the zero of these shifts is unsure by about that much, and those from the blank were mostly more negative than the measured ones.", "threshold_shift_of_all_cells_V": {"mean": 0.0, "standard_error": 0.072, "cells": 127, "mean_from_the_stack_with_no_layer": 0.265}, "r2SCAN": {"vacuum_step_hafnia_less_silica_eV": -1.205, "slab_gap_eV": 1.866, "highest_filled_state_shares": {"Si": 0.0, "O": 0.94, "Hf": 0.06, "V": 0.01, "Be": 0.0}, "lowest_empty_state_shares": {"Si": 0.0, "O": 0.22, "Hf": 0.02, "V": 0.75, "Be": 0.0}, "threshold_shift_V": -0.636, "largest_force_left_eV_per_angstrom": 0.1, "dopants": {"Be": {"effective_coordination_number": 3.19, "oxygen_bond_angstrom": 1.583, "share_of_its_oxygens_on_Si": 0.14, "share_of_its_oxygens_on_Hf": 1.0}, "V": {"effective_coordination_number": 3.94, "oxygen_bond_angstrom": 1.719, "share_of_its_oxygens_on_Si": 0.13, "share_of_its_oxygens_on_Hf": 0.74}}, "Si_O_Si_bridges": 45, "oxygens_on_one_Si": 6, "O_O_bonds": 0}, "structure_from_the_learned_potentials": {"cell_angstrom": [10.5, 10.5, 30.0], "elements": "Si O O O O Si Si O O O Si O Si O O Si Si O Si Si O O O O O O O Si O O Si O O O O O O O Si O Si Si O O Si O Si O O O O Si O O O O Si O O O Si O O Si O O Si O O Si Si Si O O O O Hf O O Hf Hf O O O O O Hf O O O O O Hf O O O Hf O O O O O O Hf O O Hf Hf Hf O O O O O Hf O O Hf Hf Hf O O Hf O O Hf O O O O Hf Hf O O Hf O Hf O Hf Hf O Hf Hf O V V O O O V O O O O O V O O O O V O Be O O V O O Be", "tags": "1111101001001000110101010100110100111100100110101001001000011110010110111121112112111211121211222122111121221212211111122222212121221122221222221111111111111111111111111", "positions_angstrom": [[9.906, 10.105, 15.264], [6.842, 7.155, 11.995], [2.249, 8.515, 11.721], [7.607, 9.682, 12.272], [4.512, 6.143, 16.583], [1.683, 9.349, 6.21], [9.142, 6.951, 9.847], [3.358, 4.165, 8.806], [4.925, 0.256, 5.968], [8.4, 8.306, 10.269], [9.61, 0.079, 6.395], [5.833, 0.377, 8.435], [3.052, 1.839, 11.689], [0.012, 7.313, 9.087], [5.95, 8.423, 5.638], [5.747, 9.278, 8.705], [8.308, 2.374, 10.32], [2.492, 3.308, 12.064], [7.364, 8.308, 6.483], [6.669, 3.593, 12.38], [2.105, 6.207, 8.054], [0.174, 4.356, 12.621], [8.967, 1.576, 6.217], [9.166, 0.402, 14.008], [4.511, 8.769, 7.759], [5.832, 8.972, 10.299], [7.072, 8.589, 8.066], [4.584, 9.181, 6.165], [8.921, 1.186, 11.274], [8.397, 2.956, 15.521], [1.116, 0.447, 8.515], [4.322, 1.616, 12.63], [8.209, 4.13, 6.907], [3.106, 8.949, 5.487], [8.057, 4.386, 12.701], [2.224, 5.959, 12.568], [6.857, 2.771, 10.984], [1.996, 0.676, 12.099], [8.014, 2.541, 7.139], [8.266, 6.064, 8.807], [5.734, 6.305, 12.794], [0.682, 6.831, 7.682], [0.907, 7.991, 6.604], [10.341, 9.622, 12.07], [7.126, 8.544, 11.224], [1.533, 2.036, 8.5], [9.012, 0.002, 12.406], [8.243, 2.182, 8.711], [1.456, 4.946, 10.322], [2.145, 10.183, 7.522], [6.48, 2.259, 6.731], [1.332, 9.839, 11.474], [10.131, 0.107, 7.952], [10.202, 5.732, 7.026], [4.734, 3.981, 15.199], [7.892, 6.78, 6.313], [8.597, 5.654, 7.257], [3.987, 2.076, 7.54], [8.492, 9.428, 6.075], [9.42, 6.154, 11.215], [1.596, 4.623, 11.916], [3.486, 6.556, 10.307], [9.289, 3.646, 10.501], [5.31, 1.259, 7.172], [0.48, 10.253, 5.516], [3.488, 1.848, 10.132], [3.064, 2.584, 8.738], [1.233, 10.186, 9.912], [5.549, 4.78, 12.209], [2.675, 5.5, 9.373], [3.063, 7.119, 11.805], [9.34, 4.65, 11.769], [9.178, 8.625, 15.306], [6.976, 2.924, 20.661], [1.894, 9.358, 22.699], [0.389, 3.435, 16.664], [5.228, 1.798, 20.461], [2.037, 5.474, 15.842], [8.892, 9.358, 22.698], [4.385, 2.053, 14.519], [3.458, 9.628, 19.233], [3.644, 9.032, 24.512], [3.428, 8.104, 20.582], [2.176, 10.022, 17.382], [0.914, 7.669, 17.103], [1.89, 1.385, 22.498], [9.127, 6.884, 20.194], [0.189, 5.639, 20.881], [5.453, 8.9, 19.194], [5.393, 4.106, 22.698], [6.401, 2.638, 13.672], [8.894, 4.11, 22.701], [5.823, 7.457, 20.627], [9.393, 5.969, 16.168], [3.643, 1.339, 24.452], [0.142, 6.591, 24.462], [3.645, 10.471, 22.981], [7.619, 8.13, 20.6], [7.143, 6.59, 24.457], [1.894, 4.11, 22.696], [2.939, 8.12, 15.52], [3.656, 0.276, 15.143], [3.82, 0.27, 20.946], [6.996, 4.496, 19.291], [0.146, 3.78, 24.511], [6.778, 0.398, 20.749], [5.393, 7.885, 24.088], [0.142, 10.473, 22.982], [5.443, 7.726, 17.57], [7.142, 3.78, 24.513], [9.736, 0.223, 19.882], [0.142, 9.033, 24.511], [8.891, 1.386, 22.501], [3.091, 2.527, 20.364], [1.912, 6.752, 20.439], [2.162, 5.764, 18.55], [2.45, 2.747, 14.81], [8.234, 1.441, 19.909], [0.209, 9.723, 18.543], [8.892, 7.886, 24.088], [8.894, 6.637, 22.504], [3.644, 6.59, 24.46], [5.392, 2.634, 24.087], [5.391, 1.385, 22.501], [0.143, 1.34, 24.454], [3.334, 4.102, 19.254], [7.141, 9.031, 24.512], [2.943, 3.309, 17.392], [5.391, 6.633, 22.504], [8.653, 5.61, 18.733], [8.893, 2.634, 24.087], [1.892, 7.887, 24.091], [1.733, 0.125, 19.739], [7.166, 5.623, 20.931], [0.144, 5.225, 22.988], [5.394, 9.356, 22.695], [3.644, 5.223, 22.986], [7.144, 1.338, 24.458], [8.988, 4.082, 16.924], [7.144, 5.222, 22.986], [1.892, 6.637, 22.507], [1.893, 2.634, 24.083], [7.144, 10.472, 22.984], [3.643, 3.78, 24.511], [5.934, 0.569, 17.304], [5.68, 5.212, 15.779], [7.364, 0.661, 18.129], [5.741, 6.296, 18.983], [6.202, 6.092, 14.339], [2.285, 6.828, 17.005], [9.111, 8.227, 18.125], [4.704, 0.85, 18.541], [0.975, 9.925, 14.786], [6.806, 4.608, 16.949], [0.428, 8.053, 19.863], [2.451, 9.709, 15.695], [7.113, 7.277, 16.533], [5.667, 9.572, 16.619], [5.995, 1.647, 15.882], [8.446, 3.047, 18.601], [1.95, 3.731, 16.108], [5.174, 3.512, 19.1], [2.376, 1.175, 20.792], [3.416, 7.906, 17.97], [3.456, 5.344, 20.838], [8.796, 7.495, 16.594], [9.982, 0.094, 16.798], [4.414, 7.233, 12.678], [7.168, 2.361, 15.005]]}, "structure_after_r2SCAN": {"cell_angstrom": [10.5, 10.5, 30.0], "elements": "Si O O O O Si Si O O O Si O Si O O Si Si O Si Si O O O O O O O Si O O Si O O O O O O O Si O Si Si O O Si O Si O O O O Si O O O O Si O O O Si O O Si O O Si O O Si Si Si O O O O Hf O O Hf Hf O O O O O Hf O O O O O Hf O O O Hf O O O O O O Hf O O Hf Hf Hf O O O O O Hf O O Hf Hf Hf O O Hf O O Hf O O O O Hf Hf O O Hf O Hf O Hf Hf O Hf Hf O V V O O O V O O O O O V O O O O V O Be O O V O O Be", "tags": "1111101001001000110101010100110100111100100110101001001000011110010110111121112112111211121211222122111121221212211111122222212121221122221222221111111111111111111111111", "positions_angstrom": [[9.812, 10.476, 15.256], [6.855, 7.199, 11.891], [2.208, 8.535, 11.71], [7.626, 9.733, 12.254], [4.53, 6.61, 16.459], [1.683, 9.349, 6.21], [9.133, 6.985, 9.832], [3.358, 4.165, 8.806], [4.925, 0.256, 5.968], [8.428, 8.371, 10.23], [9.61, 0.079, 6.395], [5.833, 0.377, 8.435], [3.098, 1.881, 11.696], [0.012, 7.313, 9.087], [5.95, 8.423, 5.638], [5.747, 9.278, 8.705], [8.295, 2.446, 10.304], [2.483, 3.337, 12.029], [7.364, 8.308, 6.483], [6.676, 3.716, 12.353], [2.105, 6.207, 8.054], [0.174, 4.392, 12.603], [8.967, 1.576, 6.217], [9.057, 0.655, 13.95], [4.511, 8.769, 7.759], [5.836, 9.022, 10.299], [7.072, 8.589, 8.066], [4.584, 9.181, 6.165], [8.908, 1.25, 11.228], [8.393, 3.308, 15.562], [1.116, 0.447, 8.515], [4.352, 1.767, 12.679], [8.209, 4.13, 6.907], [3.106, 8.949, 5.487], [8.063, 4.493, 12.664], [2.233, 5.987, 12.563], [6.852, 2.861, 10.978], [2.082, 0.687, 12.11], [8.014, 2.541, 7.139], [8.266, 6.064, 8.807], [5.75, 6.421, 12.751], [0.682, 6.831, 7.682], [0.907, 7.991, 6.604], [10.351, 9.749, 12.133], [7.156, 8.612, 11.188], [1.533, 2.036, 8.5], [8.993, 0.112, 12.393], [8.243, 2.182, 8.711], [1.445, 4.972, 10.315], [2.145, 10.183, 7.522], [6.48, 2.259, 6.731], [1.334, 9.892, 11.492], [10.131, 0.107, 7.952], [10.202, 5.732, 7.026], [4.799, 4.352, 15.188], [7.892, 6.78, 6.313], [8.597, 5.654, 7.257], [3.987, 2.076, 7.54], [8.492, 9.428, 6.075], [9.443, 6.227, 11.213], [1.599, 4.655, 11.908], [3.477, 6.57, 10.304], [9.279, 3.715, 10.477], [5.31, 1.259, 7.172], [0.48, 10.253, 5.516], [3.512, 1.862, 10.133], [3.064, 2.584, 8.738], [1.212, 10.22, 9.929], [5.538, 4.887, 12.206], [2.675, 5.5, 9.373], [3.051, 7.158, 11.793], [9.354, 4.719, 11.745], [9.173, 8.959, 15.35], [6.862, 3.503, 20.665], [1.759, 9.962, 22.624], [0.397, 3.826, 16.63], [5.154, 2.328, 20.374], [2.041, 5.9, 15.79], [8.758, 9.962, 22.622], [4.4, 2.403, 14.522], [3.347, 10.162, 19.143], [3.51, 9.636, 24.437], [3.286, 8.66, 20.473], [2.018, 10.447, 17.339], [0.837, 8.065, 17.002], [1.755, 1.99, 22.422], [9.014, 7.491, 20.095], [0.054, 6.231, 20.803], [5.34, 9.42, 19.108], [5.258, 4.71, 22.623], [6.416, 2.83, 13.685], [8.759, 4.714, 22.626], [5.705, 7.991, 20.537], [9.408, 6.323, 16.151], [3.508, 1.943, 24.377], [0.008, 7.195, 24.387], [3.51, 11.075, 22.906], [7.485, 8.697, 20.521], [7.009, 7.194, 24.382], [1.76, 4.714, 22.621], [2.846, 8.565, 15.415], [3.664, 0.689, 15.269], [3.702, 0.826, 20.859], [6.952, 5.03, 19.253], [0.011, 4.384, 24.436], [6.721, 0.968, 20.744], [5.258, 8.49, 24.013], [0.008, 11.077, 22.907], [5.407, 8.229, 17.475], [7.007, 4.384, 24.438], [9.67, 0.749, 19.982], [0.008, 9.638, 24.436], [8.756, 1.99, 22.426], [3.025, 3.105, 20.294], [1.795, 7.29, 20.363], [2.126, 6.301, 18.487], [2.495, 3.174, 14.782], [8.24, 2.071, 20.103], [0.072, 10.314, 18.546], [8.758, 8.49, 24.013], [8.76, 7.241, 22.428], [3.51, 7.194, 24.385], [5.258, 3.238, 24.012], [5.256, 1.989, 22.426], [0.008, 1.944, 24.379], [3.316, 4.67, 19.198], [7.007, 9.635, 24.437], [2.943, 3.807, 17.365], [5.256, 7.237, 22.429], [8.557, 6.198, 18.646], [8.759, 3.239, 24.012], [1.758, 8.491, 24.016], [1.644, 0.766, 19.609], [7.052, 6.205, 20.857], [0.009, 5.829, 22.913], [5.26, 9.96, 22.62], [3.51, 5.828, 22.911], [7.009, 1.943, 24.383], [8.996, 4.463, 16.93], [7.009, 5.826, 22.911], [1.757, 7.241, 22.432], [1.759, 3.239, 24.008], [7.01, 11.077, 22.909], [3.508, 4.385, 24.436], [5.994, 1.04, 17.359], [5.715, 5.607, 15.77], [7.359, 1.331, 18.241], [5.656, 6.811, 18.895], [6.302, 6.336, 14.278], [2.24, 7.303, 16.91], [9.028, 8.721, 18.11], [4.65, 1.335, 18.464], [0.894, 10.408, 14.787], [6.8, 4.985, 16.978], [0.367, 8.634, 19.779], [2.37, 10.152, 15.668], [7.089, 7.597, 16.48], [5.939, 10.03, 16.619], [5.98, 2.104, 15.952], [8.546, 3.621, 18.743], [1.953, 4.166, 16.065], [5.134, 4.043, 19.045], [2.302, 1.751, 20.683], [3.392, 8.426, 17.827], [3.369, 5.926, 20.777], [8.764, 7.826, 16.626], [9.827, 0.554, 16.755], [4.409, 7.317, 12.65], [7.162, 2.717, 15.047]]}, "run_times": ["melt and quench of 2 cells with the learned potential PET-MAD, 64 runs (169 atoms): 3,076 to 5,686 s each on 4 vCPUs (AMD EPYC, Intel Xeon).", "r²SCAN relaxation, 127 runs (169 atoms): 107 to 1,197 s each on 16 vCPUs (AMD EPYC, Intel Xeon).", "HSE06 single point, 4 runs (169 atoms): 589 to 665 s each on 16 vCPUs (AMD EPYC)."]}